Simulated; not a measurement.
{"reaction": "AsMe2Et → AsMe2 + Et", "what": "Loss of Et from ethyldimethylarsine as a radical, in the gas", "ligands": {"Me": "methyl", "Et": "ethyl"}, "about": "Each species is calculated as one uncharged molecule in vacuum, in its lowest form found, whatever its form in a real solid, liquid or vapour. Molecules are chosen to fill series, and some have never been made.", "series": ["Loss of Et from MMe2Et as a radical, in the gas", "Loss of X from AsMe2X as a radical, in the gas", "Loss of Et from AsEtZ2 as a radical, in the gas"], "method": {"program": "The DFT code, in Gaussian basis sets, with all electrons and scalar relativity (X2C).", "structures": "Shapes, conformers and spins were searched with the learned potential OrbMol-v2. The lowest few of each spin were then relaxed in PBE0-D3(BJ), which also gave the harmonic vibrations. That used x2c-TZVPPall on C and H, and the energies' basis on other atoms.", "energies": "Single points on those structures, each with a search for lower electronic states, in x2c-TZVPPall (quadruple zeta from K on) with added diffuse functions, and with no counterpoise correction. Open shells are unrestricted, and so is a singlet where that lowers it. Each species has the spin that is lowest in ωB97M-V, which is the main method. ωB97M(2) is a double hybrid.", "CCSD(T)": "On restricted Hartree–Fock orbitals, in x2c-TZVPPall, plus MP2's change on going to x2c-QZVPPall with added diffuse functions. Hf to Hg instead have cc-pwCVTZ-PP and cc-pwCVQZ-PP, with core potentials. The valence is correlated, with any shells just under it, and the rest is frozen. It isn't extrapolated to a complete basis.", "thermal_terms": "An ideal gas at 1 bar, of rigid rotors with PBE0-D3(BJ)'s unscaled harmonic vibrations. The entropy of modes under about 100 cm⁻¹ is damped by Grimme's formula. Only one conformer counts, so entropies and free energies of floppy molecules are rough. All the methods share these terms, and the spin–orbit shift.", "charges_and_bond_orders": "Intrinsic charges and spin populations come from the DFT code's own form of intrinsic atomic orbitals, and bond orders are Wiberg–Mayer indices in similar orbitals.", "spin_orbit_coupling": "Only degenerate radicals' first-order lowering is counted, from their PBE0 orbitals, or for a free atom from the DFT code's built-in PBE atom."}, "check_against_measurements": "On 36 measured main-group bond enthalpies (nearly all to H, halogens or alkyls, and none of them to Ga or In), ωB97M-V is off by a mean of 10 kJ/mol (3.1%), and passes the marks that were set beforehand. Its changes between like molecules are 18% off, and 40 of the 40 clear ones have the right sign. The other methods' mean errors are PBE0-D3(BJ) 4.7% on 39, r²SCAN-D4 5.4% on 39, ωB97M(2) 3.3%, CCSD(T) 3.3% on 38. Cases that the two ωB97M functionals were probably fitted to don't count for those.", "check_of_the_search": "Of 139 random reactions that were searched again, with 2.5 times the effort and other random starts, 0 of 263 species and 2 of 32 saddles came out over 4 kJ/mol lower. The largest fall in a barrier was 41 kJ/mol (13%). The reaction enthalpies moved by a mean of 0.1 kJ/mol (0.04%). That leaves out 1 whose repeat hadn't ended.", "products_less_reactants": {"enthalpy_at_298_K_kJ_per_mol": {"ωB97M-V": 258.2, "PBE0-D3(BJ)": 251.9, "r²SCAN-D4": 235.4, "ωB97M(2)": 268.8, "CCSD(T)": 263.0}, "agreement": "The 5 values agree on its sign. They span 33 kJ/mol, or 13% of ωB97M-V's.", "its_parts_kJ_per_mol": {"ωB97M-V electronic energy": 273.5, "spin–orbit shift": 0.0, "PBE0-D3(BJ) zero-point energy": -19.7, "heating to 298 K": 4.5}, "PBE0-D3(BJ)_entropy_at_298_K_J_per_mol_K": 185, "ωB97M-V_Gibbs_energy_at_1_bar_kJ_per_mol": {"298 K": 203, "500 K": 165, "700 K": 128}, "D3(BJ)_dispersion's_part_of_PBE0's_value_kJ_per_mol": 11.9}, "the_broken_bond_in_PBE0-D3(BJ)": {"ligand": "Et", "distances_Å": {"As–C": 1.972}, "bond_order": 0.95, "relaxed_force_constant_N_per_m": 237, "ligand's_intrinsic_charge_e": -0.17, "ligand's_Bader_charge_e": -0.28, "electronic_energy_to_part_the_unrelaxed_fragments_kJ_per_mol": 298, "their_relaxation_afterwards_kJ_per_mol": {"the rest": -1, "the ligand": -30}}, "ceilings_on_the_rate": {"method": "A rough ceiling, as no path was searched: the equilibrium constant, times the rate at which the two products would rejoin if every collision of hard spheres 5 Å across did so, and at most kT/h. A barrier to rejoining, a change of spin or the need to line up makes the real rate lower, perhaps by powers of ten. It's the forward rate alone, in the high-pressure limit, so a small molecule at a reactor's pressure can be far slower, and a surface far faster. The rates aren't checked against measurements, and an error of 10 kJ/mol changes one 8-fold at 300 °C. The methods share their entropies, whose error can be tenfold too, and isn't in the spread.", "200 °C": {"log10_of_the_rate_per_s": {"ωB97M-V": -8.9, "PBE0-D3(BJ)": -8.2, "r²SCAN-D4": -6.4, "ωB97M(2)": -10.1, "CCSD(T)": -9.4}, "spread_across_methods_in_powers_of_ten": 3.7, "in_ωB97M-V": {"set_by": "the products' parting", "ΔH_kJ_per_mol": 258, "log10_of_the_prefactor_of_exp(−ΔH/RT)_per_s": 19.6}}, "300 °C": {"log10_of_the_rate_per_s": {"ωB97M-V": -3.9, "PBE0-D3(BJ)": -3.4, "r²SCAN-D4": -1.9, "ωB97M(2)": -4.9, "CCSD(T)": -4.4}, "spread_across_methods_in_powers_of_ten": 3.0, "in_ωB97M-V": {"set_by": "the products' parting", "ΔH_kJ_per_mol": 257, "log10_of_the_prefactor_of_exp(−ΔH/RT)_per_s": 19.5}}, "400 °C": {"log10_of_the_rate_per_s": {"ωB97M-V": -0.5, "PBE0-D3(BJ)": 0.0, "r²SCAN-D4": 1.3, "ωB97M(2)": -1.3, "CCSD(T)": -0.9}, "spread_across_methods_in_powers_of_ten": 2.6, "in_ωB97M-V": {"set_by": "the products' parting", "ΔH_kJ_per_mol": 257, "log10_of_the_prefactor_of_exp(−ΔH/RT)_per_s": 19.4}}}, "species": [{"species": "AsMe2Et", "name": "ethyldimethylarsine", "formula": "C4H11As", "spin": "singlet", "starts_relaxed": {"by the learned potential": 24, "by DFT, until clearly higher": 2}, "in_PBE0-D3(BJ)": {"bonds_to_the_centre": [{"ligand": "Me", "count": 2, "distances_Å": {"As–C": 1.963}, "bond_order": 0.98, "relaxed_force_constant_N_per_m": 248, "ligand's_intrinsic_charge_e": -0.18}, {"ligand": "Et", "count": 1, "distances_Å": {"As–C": 1.972}, "bond_order": 0.95, "relaxed_force_constant_N_per_m": 237, "ligand's_intrinsic_charge_e": -0.17}], "angles_degrees": {"C–As–C": [97]}, "centre's_charge_e": {"intrinsic": 0.54, "Bader": 0.89}, "dipole_moment_D": 1.0, "highest_filled_level_eV": -6.48, "orbital_gap_eV": 6.33, "zero_point_energy_kJ_per_mol": 366.1, "entropy_at_298_K_J_per_mol_K": 379, "strongest_harmonic_infrared_bands_[cm⁻¹,km/mol]": [[592, 29], [3043, 57], [3051, 29], [3121, 33], [3147, 28]], "atoms_Å": "As 0.000 0.000 0.000; C -1.313 -1.450 0.163; H -1.525 -1.897 -0.809; H -2.236 -1.055 0.588; H -0.922 -2.214 0.835; C -0.878 0.940 -1.484; H -1.801 1.394 -1.122; H -0.227 1.734 -1.851; H -1.109 0.252 -2.298; C 2.435 -0.112 -1.592; C 1.314 -0.997 -1.081; H 2.058 0.669 -2.256; H 2.959 0.381 -0.770; H 3.173 -0.688 -2.155; H 1.707 -1.787 -0.436; H 0.782 -1.481 -1.905"}}, {"species": "AsMe2", "name": "dimethylarsenic", "formula": "C2H6As", "spin": "doublet", "⟨S²⟩_in_ωB97M-V": 0.753, "starts_relaxed": {"by the learned potential": 16, "by DFT, until clearly higher": 1}, "in_PBE0-D3(BJ)": {"bonds_to_the_centre": [{"ligand": "Me", "count": 2, "distances_Å": {"As–C": 1.963}, "bond_order": 1.01, "relaxed_force_constant_N_per_m": 243, "ligand's_intrinsic_charge_e": -0.17}], "angles_degrees": {"C–As–C": [96]}, "centre's_charge_e": {"intrinsic": 0.34, "Bader": 0.58}, "centre's_intrinsic_spin_population": 0.99, "dipole_moment_D": 1.13, "highest_filled_level_eV": -5.79, "orbital_gap_eV": 3.56, "zero_point_energy_kJ_per_mol": 190.6, "entropy_at_298_K_J_per_mol_K": 309, "strongest_harmonic_infrared_bands_[cm⁻¹,km/mol]": [[589, 31], [912, 22], [1459, 19], [3046, 22], [3156, 14]], "atoms_Å": "As 0.000 0.000 0.000; C 1.621 -0.310 -1.063; H 2.457 0.257 -0.650; H 1.878 -1.371 -1.050; H 1.450 0.003 -2.092; C 0.733 -0.680 1.690; H -0.020 -0.608 2.472; H 1.035 -1.723 1.577; H 1.607 -0.094 1.979"}}, {"species": "Et", "name": "ethyl radical", "formula": "C2H5", "smiles": "[CH2]C", "spin": "doublet", "⟨S²⟩_in_ωB97M-V": 0.753}], "run_times": ["search over shapes, conformers and spins, with the learned potential OrbMol-v2, 3 runs (7 to 16 atoms): 14 to 44 s each on 4 vCPUs (AMD EPYC, Intel Xeon).", "PBE0-D3(BJ) relaxations and vibrations, in the DFT code (16 atoms): 115 s on 8 vCPUs (AMD EPYC).", "single points in four functionals, with PBE0's charges and bond orders, in the DFT code (16 atoms): 88 s on 8 vCPUs (AMD EPYC).", "PBE0-D3(BJ) relaxations and vibrations, in the DFT code, 2 runs (7 to 9 atoms): 20 to 40 s each on 4 vCPUs (AMD EPYC).", "single points in four functionals, with PBE0's charges and bond orders, in the DFT code, 2 runs (7 to 9 atoms): 19 to 40 s each on 4 vCPUs (AMD EPYC).", "CCSD(T) in a triple-zeta basis, and MP2 in a quadruple-zeta one, in the DFT code (16 atoms): 87 s on 16 vCPUs (AMD EPYC).", "CCSD(T) in a triple-zeta basis, and MP2 in a quadruple-zeta one, in the DFT code (9 atoms): 69 s on 8 vCPUs (AMD EPYC).", "CCSD(T) in a triple-zeta basis, and MP2 in a quadruple-zeta one, in the DFT code (7 atoms): 9 s on 4 vCPUs (AMD EPYC).", "PBE0-D3(BJ) single points of the two unrelaxed fragments, in the DFT code (9 atoms): 7 s on 4 vCPUs (AMD EPYC)."]}